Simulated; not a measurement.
{"formula": "LuBi3O6", "space_group": "R-3", "property": "infrared spectrum", "method": {"name": "r²SCAN, from the harmonic vibrations at Γ and the Born charges", "program": "dft", "known_error": "In our tests of r²SCAN on 200 measured infrared and Raman lines of 41 crystals, half of the frequencies were within 1.6% and nine in ten within 7%, soft ones worst, but no intensity was compared with a measurement."}, "notes": ["By symmetry, the optical modes are 9Ag + 9Eg, seen in Raman spectra alone; and 10Au + 10Eu, seen in infrared spectra alone.", "Only a few kinds of bond are examined in naming a mode's motion, so it may also stretch others.", "The lines are at their harmonic, transverse frequencies. Stability away from Γ wasn't calculated. Intensities are areas, averaged over directions and for a mole of the formula as it's written. A relative one has the largest as 100, and is null where symmetry forbids the line. Brackets give the direction of the field that is absorbed. Only the main shares of the kinetic energy are given.", "The values leave out spin–orbit coupling.", "The remaining notes are on the crystal's structure and ground state.", "With spin–orbit coupling a gap in r²SCAN is usually too narrow, so it needn't be nearer the real one than the gap without."], "values": {"infrared_active_lines": 20, "strongest_line_cm-1": 261, "its_intensity_km_per_mol": 2649, "total_intensity_km_per_mol": 9695, "highest_polar_longitudinal_frequency_cm-1": 621, "lines": [{"frequency_cm-1": 43, "symmetry": "Eu (⊥ c)", "relative_intensity": 2, "raman_active": false, "kinetic_energy": "Bi 67%, Lu 26%"}, {"frequency_cm-1": 44, "symmetry": "Au (∥ c)", "relative_intensity": 1, "raman_active": false, "kinetic_energy": "Bi 85%"}, {"frequency_cm-1": 65, "symmetry": "Eg", "relative_intensity": null, "raman_active": true, "kinetic_energy": "Bi 94%"}, {"frequency_cm-1": 74, "symmetry": "Eu (⊥ c)", "relative_intensity": 7, "raman_active": false, "kinetic_energy": "Bi 68%, Lu 25%"}, {"frequency_cm-1": 75, "symmetry": "Ag", "relative_intensity": null, "raman_active": true, "kinetic_energy": "Bi 99%"}, {"frequency_cm-1": 76, "symmetry": "Au (∥ c)", "relative_intensity": 0, "raman_active": false, "kinetic_energy": "Bi 65%, Lu 25%"}, {"frequency_cm-1": 98, "symmetry": "Ag", "relative_intensity": null, "raman_active": true, "kinetic_energy": "Bi 96%"}, {"frequency_cm-1": 107, "symmetry": "Eg", "relative_intensity": null, "raman_active": true, "kinetic_energy": "Bi 94%"}, {"frequency_cm-1": 108, "symmetry": "Eu (⊥ c)", "relative_intensity": 32, "raman_active": false, "kinetic_energy": "O 36%, Lu 32%, Bi 32%"}, {"frequency_cm-1": 127, "symmetry": "Ag", "relative_intensity": null, "raman_active": true, "kinetic_energy": "Bi 87%"}, {"frequency_cm-1": 129, "symmetry": "Au (∥ c)", "relative_intensity": 3, "raman_active": false, "kinetic_energy": "O 58%, Lu 30%"}, {"frequency_cm-1": 136, "symmetry": "Eg", "relative_intensity": null, "raman_active": true, "kinetic_energy": "Bi 85%, O 15%"}, {"frequency_cm-1": 144, "symmetry": "Eu (⊥ c)", "relative_intensity": 16, "raman_active": false, "kinetic_energy": "Lu 42%, Bi 33%, O 25%"}, {"frequency_cm-1": 146, "symmetry": "Au (∥ c)", "relative_intensity": 0, "raman_active": false, "kinetic_energy": "Lu 74%, Bi 23%"}, {"frequency_cm-1": 172, "symmetry": "Eu (⊥ c)", "relative_intensity": 39, "raman_active": false, "kinetic_energy": "O 54%, Lu 31%, Bi 15%", "motion": "stretches Bi–O"}, {"frequency_cm-1": 185, "symmetry": "Ag", "relative_intensity": null, "raman_active": true, "kinetic_energy": "O 95%"}, {"frequency_cm-1": 186, "symmetry": "Eg", "relative_intensity": null, "raman_active": true, "kinetic_energy": "O 85%"}, {"frequency_cm-1": 202, "symmetry": "Au (∥ c)", "relative_intensity": 10, "raman_active": false, "kinetic_energy": "O 42%, Lu 32%, Bi 26%"}, {"frequency_cm-1": 221, "symmetry": "Au (∥ c)", "relative_intensity": 21, "raman_active": false, "kinetic_energy": "O 90%"}, {"frequency_cm-1": 222, "symmetry": "Eu (⊥ c)", "relative_intensity": 16, "raman_active": false, "kinetic_energy": "O 86%"}, {"frequency_cm-1": 235, "symmetry": "Eg", "relative_intensity": null, "raman_active": true, "kinetic_energy": "O 99%"}, {"frequency_cm-1": 261, "symmetry": "Eu (⊥ c)", "relative_intensity": 100, "raman_active": false, "kinetic_energy": "O 87%", "motion": "stretches Bi–O"}, {"frequency_cm-1": 264, "symmetry": "Ag", "relative_intensity": null, "raman_active": true, "kinetic_energy": "O 93%", "motion": "stretches Bi–O"}, {"frequency_cm-1": 292, "symmetry": "Eg", "relative_intensity": null, "raman_active": true, "kinetic_energy": "O 95%", "motion": "stretches Bi–O"}, {"frequency_cm-1": 298, "symmetry": "Ag", "relative_intensity": null, "raman_active": true, "kinetic_energy": "O 95%"}, {"frequency_cm-1": 330, "symmetry": "Eu (⊥ c)", "relative_intensity": 23, "raman_active": false, "kinetic_energy": "O 94%", "motion": "stretches Lu–O and Bi–O"}, {"frequency_cm-1": 338, "symmetry": "Au (∥ c)", "relative_intensity": 9, "raman_active": false, "kinetic_energy": "O 97%", "motion": "stretches Bi–O and Lu–O"}, {"frequency_cm-1": 358, "symmetry": "Au (∥ c)", "relative_intensity": 2, "raman_active": false, "kinetic_energy": "O 95%", "motion": "stretches Bi–O"}, {"frequency_cm-1": 368, "symmetry": "Ag", "relative_intensity": null, "raman_active": true, "kinetic_energy": "O 100%", "motion": "stretches Bi–O"}, {"frequency_cm-1": 373, "symmetry": "Eg", "relative_intensity": null, "raman_active": true, "kinetic_energy": "O 99%", "motion": "stretches Lu–O"}, {"frequency_cm-1": 405, "symmetry": "Au (∥ c)", "relative_intensity": 5, "raman_active": false, "kinetic_energy": "O 98%", "motion": "stretches Lu–O and Bi–O"}, {"frequency_cm-1": 412, "symmetry": "Eu (⊥ c)", "relative_intensity": 1, "raman_active": false, "kinetic_energy": "O 97%", "motion": "stretches Bi–O and Lu–O"}, {"frequency_cm-1": 452, "symmetry": "Eg", "relative_intensity": null, "raman_active": true, "kinetic_energy": "O 97%", "motion": "stretches Bi–O"}, {"frequency_cm-1": 493, "symmetry": "Au (∥ c)", "relative_intensity": 64, "raman_active": false, "kinetic_energy": "O 96%", "motion": "stretches Bi–O and Lu–O"}, {"frequency_cm-1": 517, "symmetry": "Ag", "relative_intensity": null, "raman_active": true, "kinetic_energy": "O 99%", "motion": "stretches Lu–O"}, {"frequency_cm-1": 554, "symmetry": "Eu (⊥ c)", "relative_intensity": 14, "raman_active": false, "kinetic_energy": "O 96%", "motion": "stretches Bi–O"}, {"frequency_cm-1": 561, "symmetry": "Eg", "relative_intensity": null, "raman_active": true, "kinetic_energy": "O 98%", "motion": "stretches Bi–O and Lu–O"}, {"frequency_cm-1": 628, "symmetry": "Ag", "relative_intensity": null, "raman_active": true, "kinetic_energy": "O 98%", "motion": "stretches Lu–O and Bi–O"}]}, "structure": {"cell": {"a": 10.336, "c": 10.951}, "sites": [["Lu", "3a", 0, 0, 0], ["Lu", "3b", 0, 0, 0.5], ["Bi", "18f", 0.0494, 0.257, 0.2058], ["O", "18f", 0.021, 0.1737, 0.869], ["O", "18f", 0.0526, 0.202, 0.3921]], "relaxed_in": "r²SCAN", "starting_structure": "a calculated one from the Materials Project"}, "ground_state": {"method": "r²SCAN", "program": "dft", "energy_above_hull_meV_per_atom": 67, "magnetic_order": "none"}, "notes_on_the_results": {"notes": ["The Born charges, as means over directions and each element's atoms, are 4.01 for Lu, 4.04 for Bi and −2.69 for O. A line's dipole needn't follow from the mean Born charges, since their principal values run from 3.01 to 5.28 for Lu, from 3.19 to 4.78 for Bi and from −3.81 to −1.52 for O.", "The remaining notes are on the crystal's structure and ground state.", "Without spin–orbit coupling, a wide gap in r²SCAN of an oxide of Bi is typically within about 10% of the measured edge of absorption."]}, "run_times": {"this_property": ["r²SCAN DFPT Γ-point phonons, permittivity and Born charges with their ground state (20 atoms, 54 k-points, further k-points of its own for the field's response): 3.7 min on 4 vCPUs (Intel Xeon 6975P-C)."]}}